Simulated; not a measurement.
{"formula": "Y3AsSe2", "space_group": "P-3m1", "property": "optical response and colour of a metal", "method": {"name": "r²SCAN", "program": "dft", "known_error": "In our tests on 21 metals, its reflectance near 633 nm missed the measured one by 4 percentage points in the median, but by 19 to 28 in copper, TiN and AuAl₂, and in an earlier test by 38 in VN."}, "notes": ["The spectrum is that of independent particles, without local fields or spin–orbit coupling. The free electrons' damping isn't calculated, but taken as 0.1 eV. The transitions between bands are smeared by 0.1 eV, and their lifetimes, which would smooth peaks and dips, are left out.", "A reflectance is a flat surface's at normal incidence, and the colour is that of its mirror reflection in daylight. They and ε are means over polarisations. The film is free-standing and has that mean ε, and the sunlight is AM1.5G. The sphere is far smaller than the wavelength, and a value for a range is a mean over photon energy. The dip is the lowest clear local minimum from 390 to 750 nm, and its place is only rough.", "The lowest plasmon is taken as the first energy at which ε₁ rises through zero with an ε₂ under 2, or under 5 if that zero is sharp. The strongest peak of energy loss can lie far higher."], "caution": "The crystal's structure or ground state is in some doubt; see the notes after the results.", "values": {"unscreened_plasma_energy_of_free_electrons_eV": 5.43, "least_unscreened_plasma_energy_over_polarisations_eV": 5.35, "polarisation_of_plasmon_and_onset": "none, as they are those of the mean ε", "lowest_plasmon_eV": 1.95, "interband_onset_eV": null, "width_of_clear_window_above_plasmon_eV": 0.16, "reflectance_percent": {"450 nm": 20, "550 nm": 10, "633 nm": 17, "650 nm": 28}, "permittivity_at_633_nm": {"ε1": 0.05, "ε2": 1.2}, "dip_in_reflectance": {"wavelength_nm": 590, "reflectance_percent": 6}, "interband_ε2": {"0.5 eV": 1.9, "0.75 eV": 0.77, "1 eV": 0.55, "1.25 eV": 0.6, "1.5 eV": 0.68, "2 eV": 0.87, "3 eV": 3.6, "5 eV": 7.3}, "colour_CIELAB": {"L*": 40, "a*": 10, "b*": -19, "C*": 21}, "sunlight_absorbed_by_an_opaque_piece_percent": 44, "daylight_through_a_10_nm_film_percent": 82, "width_of_hyperbolic_range_eV": 0.0, "absorption_of_a_small_sphere_in_water_um2_per_um3": {"400 to 700 nm": 15, "700 to 1350 nm": 30}, "mean_interband_ε2_from_800_to_2500_nm": 0.76}, "structure": {"cell": {"a": 4.089, "c": 10.025}, "sites": [["Y", "1a", 0, 0, 0], ["Y", "2d", "1/3", "2/3", 0.3407], ["As", "1b", 0, 0, 0.5], ["Se", "2d", "1/3", "2/3", 0.834]], "relaxed_in": "r²SCAN", "starting_structure": "a calculated one from the Open Quantum Materials Database"}, "ground_state": {"method": "r²SCAN", "program": "dft", "energy_above_hull_meV_per_atom": 14, "magnetic_order": "none"}, "notes_on_the_results": {"notes": ["The free electrons' plasma energy is 5.43 eV (5.5 across c and 5.3 along c). With the transitions between bands, the lowest plasmon lies at 1.95 eV, where the mean ε₁ rises through zero and ε₂, with the free electrons' part, is 1.2. By axis, the lowest plasmons are: 1.95 eV across c and 1.97 eV along c.", "Up to 8 eV, the mean ε₂ of the transitions between bands has a local peak of 8.4 at 6.6 eV. It is already over 1 at 0.3 eV, the lowest energy that is looked at, so no onset is given. But it falls under 1 higher up. Counting only energies below 5 eV, it stays there longest from 0.66 eV, and that stretch ends at 2.11 eV. It stays under 1 from the plasmon up to 2.11 eV, which is a clear window of 0.16 eV.", "At 633 nm, by axis, ε is 0.14 + 1.3i across c and −0.11 + 1.1i along c. Depending on the polarisation, it reflects 15% across c and 20% along c, a contrast of 5 points.", "Between 0.5 and 5 eV, a small sphere of it in water absorbs with its most prominent peak at 1.67 eV, where its cross-section for each volume is 129 μm² per μm³ and ε is −3.6 + 1.3i for the polarisation that absorbs most. The sphere's plasmon needs ε₁ near −3.5 and a small ε₂.", "From 6.93 eV to 7.37 eV, ε₁ is negative for one polarisation and positive for another, and that is the widest of several such stretches. But to count as hyperbolic it has to be larger in size than ε₂ in both, and no such range is 0.05 eV wide. Within that stretch it comes nearest at 7.04 eV, where ε is −0.37 + 7.0i across c and 0.28 + 6.7i along c.", "The remaining notes are on the crystal's structure and ground state.", "The crystal lies 14 meV per atom above another structure of this formula, one from Alexandria in space group Immm."]}, "run_times": {"this_property": ["r²SCAN single point with independent-particle optics (6 atoms, 540 k-points, 97 bands, k·p interpolation between the k-points): 69 s on 4 vCPUs (AMD EPYC)."]}}